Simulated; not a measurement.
{"formula": "Ba3Ti2O7", "space_group": "Fmm2", "property": "point defect", "of": {"defect": "Ti vacancy"}, "method": {"name": "r²SCAN supercell at one k-point, searched from several starting structures in PBEsol, corrected for its size, and set against HSE06's band edges", "program": "VASP 6.6.1, with our DFT code for the band edges and the permittivity, and pydefect 0.10.1 for the correction", "known_error": "This sort of defect wasn't checked systematically, but donors' levels deeper than 0.1 eV were 0.4 eV from measured ones on average, and anion vacancies' 0.6 eV, and localised holes were up to 0.8 eV too deep; formation energies were 0.5 eV off for Schottky and Frenkel pairs, nearly all in halides, and a like calculation of neutral oxygen vacancies was 0.8 eV off."}, "notes": ["Charges from +2 to −4 were calculated, in a supercell of 108 atoms whose images lie 12.1 Å apart. There, at one mean-value k-point, away from Γ, VASP relaxed 59 defect structures with PBEsol, and then, with r²SCAN, the best at each charge that the defect held. A relaxation stops, often at its first step in the second functional, once it is predicted to gain under 4 meV more in the first or 8 meV in the second, and that gain is counted. One that runs out of steps may have up to 50 meV left. The size correction (after Kumagai and Oba) uses a static permittivity of 27 to 50 by axis.", "At a charge of −2 or above, the vacancy's holes can bond the anions around it in many ways. So further starting structures brought those anions together, or moved one towards the empty site. The most promising new structures, if any, were also relaxed in r²SCAN, and count where it finds them clearly lower. A still lower one isn't ruled out.", "Only the nearest neighbours are listed, so longer bonds may be left out. In such a compound of Ti, HSE06's gap may be too wide as well as too narrow, and the levels' depths err with it. The edges' error also passes into the formation energies of charged states, and of those with a shallow or localised carrier.", "The remaining notes are on the crystal's structure and ground state.", "The gap in r²SCAN is typically 20 to 30% too narrow, by our tests."], "caution": "Some of these results are doubtful; see the notes after them.", "values": {"host_band_gap_eV": 3.87, "stable_charges": [2, 0, -3, -4], "further_charges_may_be_stable": true, "transition_levels": [{"charges": "+2/0", "above_valence_band_eV": 0.99, "below_conduction_band_eV": 2.88}, {"charges": "0/-3", "above_valence_band_eV": null, "below_conduction_band_eV": null}, {"charges": "-3/-4", "above_valence_band_eV": 1.7, "below_conduction_band_eV": 2.17, "kind": "hole localised at the defect"}], "formation_energy_with_fermi_level_at_valence_band_top_eV": {"+2": 2.55, "+1": 3.61, "0": 4.53, "-1": 6.04, "-2": 7.44, "-3": 8.38, "-4": 10.08}, "formation_energy_with_fermi_level_in_mid_gap_eV": 2.34, "growth_for_these_energies": {"favours_the_defect": "most", "chemical_potentials_from_elements_at_0_K_eV": {"Ti": -8.88}, "in_equilibrium_with": ["O₂ gas at 1000 K and 1 bar", "solid Ba₂TiO₄ from the Materials Project", "solid BaTiO₃ from the Materials Project"]}, "opposite_growth": {"chemical_potentials_from_elements_at_0_K_eV": {"Ti": -0.27}, "in_equilibrium_with": ["solid Ba₂TiO₄ from the Materials Project", "solid BaTiO₃ from the Materials Project", "solid Ti₂O from the Materials Project"], "adds_to_formation_energy_eV": 8.61}, "unpaired_electrons": {"+2": 0, "0": 0, "-3": 1, "-4": 0}, "capture_of_a_carrier": {"charge_before": -3, "captures": "electron", "zero_phonon_line_eV": 2.16, "relaxation_energy_eV": 0.7, "mean_phonon_energy_meV": 39, "huang_rhys_factor": 17.7, "classical_barrier_to_nonradiative_capture_eV": 0.77, "emission_peak_if_radiative_eV": 1.47, "emission_width_at_300_K_eV": 0.49}}, "structure": {"cell": {"a": 5.697, "b": 21.234, "c": 5.714}, "sites": [["Ba", "4a", 0, 0, 0], ["Ba", "8c", 0, 0.1835, 0.0014], ["Ti", "8c", 0, 0.095, 0.4882], ["O", "4a", 0, 0, 0.5147], ["O", "8c", 0, 0.1861, 0.5142], ["O", "16e", 0.245, 0.0945, 0.2659]], "relaxed_in": "r²SCAN", "starting_structure": "a calculated one from the Materials Project"}, "ground_state": {"method": "r²SCAN", "program": "our DFT code", "energy_above_hull_meV_per_atom": 5, "magnetic_order": "none"}, "notes_on_the_results": {"notes": ["Aligned by the mean electrostatic potential, HSE06's valence-band top lies 0.72 eV below r²SCAN's, and its conduction-band bottom 0.43 eV above r²SCAN's, whose gap is 2.72 eV with the supercell's settings. Unless it is said below, a deep level stays put while those edges move, so its depth changes by that edge's shift.", "The level (+2/0) takes more than one electron at once, but there the charge +1 lies 0.07 eV higher, so near that a negative U isn't shown. The level (0/−3) isn't settled, since if the localised hole comes out too deep, it comes out too near the valence band. The crossing (0/−4) doesn't depend on that, and lies 1.39 eV above the valence-band top. At the level (−3/−4) the hole is localised on a single O (one with 5 Ba neighbours). Its energy is taken from the orbital that it empties, in the distorted cell with that orbital filled, since r²SCAN would spread it out, and moves with the valence-band top from r²SCAN to HSE06.", "At a charge of −4, its 6 nearest O (at first 1.89 to 2.15 Å away) move by 0.2 to 0.5 Å outwards. At a charge of 0, one O atom nearby moves 1.7 Å, into the empty site, and then has 2 O at 1.46 to 1.50 Å. At a charge of +2, one O atom nearby moves 1.8 Å, into the empty site, and then has 2 O at 1.40 to 1.51 Å, while one other O atom moves 1.2 Å, and 4 atoms have between them formed 3 O–O bonds of 1.40 to 1.51 Å. At a charge of −3 the defect has the localised hole. 80% of its orbital is on one O, with 12% on one Ba nearby. The O's 5 bonds to Ba, of 2.44 to 2.72 Å, lengthen by between 0.00 and 0.15 Å.", "At a charge of −2 it or the atoms near it can rearrange, but the best such structure that was found misses being stable by 0.34 eV where it comes nearest: one O atom nearby moves 2.8 Å, and then has 1 O at 1.44 Å.", "These energies put the crystal 5 meV per atom above its competing phases of other formulas, which is within the functional's error, so it is taken as level with them, which narrows the chemical potentials' range or fixes them.", "At a charge of −3 the defect can capture an electron from the conduction-band bottom, which frees 2.16 eV. The atoms then move, by 3.6 amu^½ Å in mass-weighted distance, and give 0.70 eV to phonons, so the emission peaks at 1.47 eV. Of that relaxation, 0.22 eV is the correction for the cell's size, mostly for the ions' polarisation beyond it. The motion and its forces are only those within the cell. By the forces that set off that motion, the phonons' mean energy is 39 meV, and so the Huang–Rhys factor is 18. That makes the band 0.39 eV wide at half its height in the cold, and 0.49 eV at 300 K. The two states' parabolas cross 0.77 eV up, which is the classical barrier to capture without light. Any error in HSE06's gap passes into these energies. Stiff modes rule the phonons' mean energy, so the Huang–Rhys factor is a lower bound. The electron is taken from its band's edge, though by this method it first traps itself in this crystal, by perhaps 0.24 eV, which would lower the zero-phonon line by as much. In our tests in GaN, this method's emission peaks were 0.15 to 0.9 eV too low.", "By this method a hole also traps itself in the perfect crystal, by 0.47 eV, so no more than the rest of its depth binds it to the defect.", "These numbers aren't settled, and are only for information. Counted from the valence-band top, the runs put the level (0/−3) at 1.28 eV.", "O₂ is taken as no richer than at 1000 K and 1 bar, and all else is at 0 K. With the Fermi level less than 1.35 eV below the conduction-band bottom its energy is below zero, so it would form until it had pushed the Fermi level back."]}, "run_times": {"this_property": ["Our DFT code, r²SCAN single point (12 atoms, 64 k-points): 15 s on 4 vCPUs (Intel Xeon Platinum 8375C).", "Our DFT code, HSE06 single point with band energies (12 atoms, 64 k-points, bands at 2 k-points): 19 min on 16 vCPUs (AMD EPYC).", "Our DFT code, r²SCAN single point with band energies (12 atoms, 135 k-points, bands at 4 k-points): 16 s on 4 vCPUs (AMD EPYC).", "Our DFT code, r²SCAN DFPT Γ-point phonons, permittivity and Born charges with their ground state (12 atoms, 96 k-points, further k-points of its own for the field's response): 36 s on 16 vCPUs (AMD EPYC).", "pydefect, finite-size charge corrections, 56 runs: 2 to 6 s each on 4 vCPUs (AMD EPYC), summing to 2.6 min.", "Its runs, timed or not, include those on the perfect crystal, and any on an element, but not those behind its hull of competing phases."]}}